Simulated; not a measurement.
{"title": "HF breaking the last Si–N back bond of (*N)SiF₃, with a neighbouring group of the surface as the proton's relay, on amorphous Si₃N₄ with 4.3 NH₂ and 4.3 NH per nm² (after 2 HF), at site 2", "sort": "cleavage of the last back bond", "process": "chemical etching, by neutral molecules or atoms in a vacuum, with no ions, light or solvent", "equation": "(*N)SiF₃ + HF(g) → *NH + SiF₄(g)", "notation": "A star marks an atom that is bound to the rest of the solid, a dot a dangling bond, and (g) one molecule or atom in the gas.", "surface": "amorphous Si₃N₄ with 4.3 NH₂ and 4.3 NH per nm². On the reacting Si atom, F took the place of NH₂. The surface had already been through (*N)₂(*NH)SiF + HF(g) → (*N)₂SiF₂ + *NH₂. Then came (*N)₂SiF₂ + HF(g) → (*N)SiF₃ + *NH. Each earlier step gave the lowest such product that a search found, whatever its barrier. The values are those of this slab's site 2 alone, and a glass's other sites can differ widely, even with the same formula.", "molecules": ["HF, hydrogen fluoride"], "series": [{"series": "A molecule breaks one of a surface atom's bonds (the etchant: HF; the surface: amorphous Si₃N₄ with 4.3 NH₂ and 4.3 NH per nm²; the site: 2; the bond: to *N (a back bond); the atom's end groups: F₃; the atom's bonds to the solid: 1; the earlier steps: 2 × HF)", "what_changes": "the proton's relay", "here": "a group of the surface"}, {"series": "A molecule breaks one of a surface atom's bonds (the etchant: HF; the proton's relay: a group of the surface; the atom's end groups: F₃; the atom's bonds to the solid: 1; the earlier steps: 2 × HF; the kind of bond: one to the solid)", "what_changes": "the surface and its site", "here": "amorphous Si₃N₄ with 4.3 NH₂ and 4.3 NH per nm²; site 2; (*N)SiF₃; bond to *N (a back bond)"}, {"series": "A molecule breaks one of a surface atom's bonds (the etchant: HF; the proton's relay: a group of the surface; the surface: amorphous Si₃N₄ with 4.3 NH₂ and 4.3 NH per nm²; the site: 2; the atom's end groups at first: F; the kind of bond: one to the solid; the earlier steps' gas: HF)", "what_changes": "the number of earlier steps on that atom, and where an atom has unlike bonds the one that breaks", "here": "2, (*N)SiF₃, bond to *N (a back bond)"}], "method": {"slab": "The slab was cut from a glass that learned NEP potentials quenched from the melt, and that r²SCAN+rVV10 relaxed to zero stress. Its lower part is held, and the cut bonds there are capped with H. The learned PET-MAD-S 1.6 annealed both the glass and the slab's top, and r²SCAN+rVV10 then chose among several forms. For this record DFT relaxed all but the 39 held atoms of the slab's 107 (Si₃₁N₄₅H₂₈F₃), in a periodic cell of 10.73 by 10.87 Å at 87° (1.16 nm²) that is 25 Å high. The cell's sides and the held atoms' places were set beforehand, with our DFT code, another plane-wave PAW code.", "dft": "Plane-wave PAW DFT in VASP 6.6.1, with a cutoff of 500 eV, the Γ point alone, Gaussian smearing of 0.01 eV and a dipole correction. Each gas is one molecule in a box, at the same cutoff. The PAW datasets are VASP's F_GW_new, H_GW, N_GW_new and Si, whose projectors are applied in real space on slabs. Structures were converged on r²SCAN+rVV10's own forces, to 0.03 eV/Å unless a doubt says otherwise, by our optimiser, in which a learned potential only chooses the next point. Each energy is then a single point from a fresh start, with its total moment held at a whole number. Where a closed shell on a slab had orbitals that polarise easily, or a narrow gap, a start with opposed moments was tried too, and a triplet if that won, if the gap was narrow or, in r²SCAN+rVV10, if one atom had filled and empty levels close together. A molecule with a small gap was tried at other total moments. Other methods began from r²SCAN+rVV10's moments, and on a slab kept an open shell's total. The lowest state is given, and that search can miss a lower one. The values in HSE06-D3(BJ), rev-vdW-DF2 and RPBE are such single points on r²SCAN+rVV10's structures, and not those methods' own minima or saddles. RPBE has no dispersion term, so can put a state that dispersion binds, as it does a large adsorbed molecule, far too high. Short launches in RPBE start each run, seed its spins, and print the charges of r²SCAN+rVV10's orbitals, which they then hold still. Their energies and forces, of which VASP can warn, aren't used. HSE06's exact exchange is on VASP's coarser grid (PRECFOCK = Fast), which by an estimate puts about 1% of such cases off by 0.02 to 0.05 eV, or over 10% of a small value.", "search": "Paths were searched with the potential PET-MAD (PET-MAD-S 1.6, learned from r²SCAN without spin), with D3(BJ) added. From 2 choices of reacting atoms it relaxed 152 poses with the bonds half made, tried to climb from 2 of them to saddles, and drove the bonds from 16 other starts, and found 11 paths, repeats included. 4 of the lowest paths were then tried in DFT. The record gives one that runs downhill from the gas if there is one, and otherwise the lowest, preferring those without side reactions. Each saddle has a negative curvature in DFT, and was followed down on both sides. A lower path, or another reaction altogether, may exist. Any barrier between the gas and the path's start wasn't searched for in DFT. Beside those counts, a second search from 22 new starts, with another learned potential, offered DFT two further paths. The lowest product was also sought by a second search, from new starts. Paths were only sought at the bonds that have a relay nearby, but products at any of the site's like bonds. Adsorbed forms were then sought again, by 228 relaxations on PET-MAD, this time also keeping those in which a proton passes to a base. Some began on the nearby NH₂ groups, which was only tried for hydrogen halides. DFT relaxed 1 of the new forms, which gave the adsorbed complex.", "zero_point_terms": "They are harmonic, from the vibrations of 13 atoms at and around the reacting bonds, with all the others held. DFT's are from central differences of 0.03 Å, which soften the turning of an X–H, so that a free H₂'s or HF's reads up to about 200i cm⁻¹. "}, "known_errors": ["Where 17 saddles from the same search were set against experiments, mostly for small molecules on silicon and metals, r²SCAN+rVV10's energy from the gas was off by 0.38 eV on average (70% of their mean size), and too low in 16. Against seven measured activation energies of eliminations from silanes, halodisilanes and germanes in the gas, r²SCAN+rVV10 with zero-point terms was off by 0.18 eV on average (8%), and missed our mark on the changes between like reactions (0.28 eV off, or about 100% of their mean size). On those molecules ωB97M-V (7%) and CCSD(T) (5%) met our marks. The highest step of one atom's removal didn't predict the measured activation energies of eight whole etches of Si and SiO₂, and missed our mark. Three of those, all by halogens or their atoms, had a stage for which no path to a stable product was found, and the other five were off by 0.8 eV on average (about 80%). These checks, and any counts of repeated searches, are from calculations in our DFT code, another code. The quickest 26 of 28 steps that were searched afresh in both codes had the same sort of outcome, though in one a search found only a part of the path. Their r²SCAN+rVV10 barriers and other energies differed by a mean 0.018 eV (under 2%), and by at most 0.05 eV but for two reaction energies (0.13 and 0.28 eV), whose searches probably found different products. The other 2 weren't compared.", "In a random 44 steps with a whole barrier, a harder search from another seed moved that by a mean 0.04 eV (3%), and lowered no highest saddle by over 0.05 eV, but in two it found only a barrier 0.3 or 0.5 eV (5 or 48%) higher. Of eight with a partial or stray path, it lowered one by 1.05 eV (75% of those barriers' mean). Of 11 with no barrier, it gave a saddle in one. ", "Energies are electronic ones, extrapolated to no smearing, with no zero-point, thermal or entropy terms and no spin–orbit coupling. They hold for this slab and coverage, and the slab's size wasn't varied for this case.", "A lower adsorbed form may still lie nearby. ", "A surface that earlier steps prepared may not be in its lowest form. "], "doubts": ["This is one patch of 1.2 nm² of one glass, whose sites differ from each other and from other patches'. Its top has tetrahedra that share an edge, which may be unusually reactive.", "Some of these results are doubtful; see the notes after them."], "reacting_bonds": {"mechanism_searched": "The reacting Si atom gains F, and the N atom from which it parts gains H. The proton goes by way of a neighbouring group of the surface, which takes it and gives up one of its own.", "site_and_mechanism": "by a relay", "bonds_to_form": ["Si62–F108", "N68–H109", "N56–H87"], "bonds_to_break": ["F108–H109", "N68–H87", "Si62–N56"]}, "outcome": "Three saddles were found on the path. The step's largest rise is from intermediate 2 to the products apart.", "values": [{"quantity": "barrier", "definition": "The energy of saddle 1 less that of the adsorbed complex. It's the path's largest rise from a minimum to a later saddle. The path itself starts 0.52 eV above the latter, and no barrier between those two was calculated.", "eV": {"r²SCAN+rVV10": 0.53, "HSE06-D3(BJ)": 0.57, "rev-vdW-DF2": 0.53, "RPBE": 0.62}, "agreement": "The slab's 3 methods with dispersion span 0.04 eV, or 8% of r²SCAN+rVV10's value.", "zero_point_term_to_add_eV": {"r²SCAN+rVV10": -0.01}}, {"quantity": "saddle's energy from the gas", "definition": "The energy of saddle 1 less that of the reactants apart. It's negative where the saddle lies below the gas's level.", "eV": {"r²SCAN+rVV10": -0.32, "HSE06-D3(BJ)": -0.19, "rev-vdW-DF2": -0.28, "RPBE": 0.17}, "agreement": "The slab's 3 methods with dispersion agree on the sign, and span 0.13 eV, or 41% of r²SCAN+rVV10's value. RPBE, without dispersion, has the opposite sign to r²SCAN+rVV10.", "zero_point_term_to_add_eV": {"r²SCAN+rVV10": 0.05}}, {"quantity": "reverse barrier", "definition": "The energy of saddle 1 less that of intermediate 2. It's the largest such rise on the way back from the path's end. Each method takes its own largest such value, among the sound states that it calculated, so in RPBE it's from the path's end to saddle 1.", "eV": {"r²SCAN+rVV10": 0.93, "HSE06-D3(BJ)": 0.87, "rev-vdW-DF2": 0.92, "RPBE": 1.26}, "agreement": "The slab's 3 methods with dispersion span 0.06 eV, or 6% of r²SCAN+rVV10's value.", "zero_point_term_to_add_eV": {"r²SCAN+rVV10": -0.09}}, {"quantity": "largest rise", "definition": "Each method's own largest rise from one state to a later one, between the reactants and the products, among the states that it calculated. In r²SCAN+rVV10 it's from intermediate 2 to the products apart.", "eV": {"r²SCAN+rVV10": 0.56, "HSE06-D3(BJ)": 0.57, "rev-vdW-DF2": 0.53, "RPBE": 0.62}, "agreement": "The slab's 3 methods with dispersion span 0.04 eV, or 7% of r²SCAN+rVV10's value.", "zero_point_term_to_add_eV": {"r²SCAN+rVV10": -0.06}}, {"quantity": "adsorption energy", "definition": "The energy of the adsorbed complex less that of the reactants apart. It's negative where the gas binds, before it reacts. Only places near the reacting sites were searched.", "eV": {"r²SCAN+rVV10": -0.84, "HSE06-D3(BJ)": -0.76, "rev-vdW-DF2": -0.8, "RPBE": -0.46}, "agreement": "The slab's 3 methods with dispersion agree on the sign, and span 0.08 eV, or 10% of r²SCAN+rVV10's value. RPBE, without dispersion, has the same sign as r²SCAN+rVV10.", "zero_point_term_to_add_eV": {"r²SCAN+rVV10": 0.06}}, {"quantity": "reaction energy", "definition": "The energy of the products apart less that of the reactants apart. It's negative where the step releases energy. The surface after was relaxed from this path's end, and may not be in its lowest form.", "eV": {"r²SCAN+rVV10": -0.69, "HSE06-D3(BJ)": -0.59, "rev-vdW-DF2": -0.73, "RPBE": -1.35}, "agreement": "The slab's 3 methods with dispersion agree on the sign, and span 0.14 eV, or 20% of r²SCAN+rVV10's value. RPBE, without dispersion, has the same sign as r²SCAN+rVV10.", "zero_point_term_to_add_eV": {"r²SCAN+rVV10": 0.08}}, {"quantity": "reaction energy to the lowest product found", "definition": "The same equation's energy, to the lowest product of a separate search over sites and conformers, which a learned potential proposed and DFT relaxed. No path to that product was calculated. This case's series take this value. Its route or site: by a relay. In it N56 is bonded to H87, Si60 and Si51; N68 is bonded to H109, H105 and Si46; H87 is bonded to N56; H109 is bonded to N68.", "eV": {"r²SCAN+rVV10": -0.77, "HSE06-D3(BJ)": -0.67, "rev-vdW-DF2": -0.8, "RPBE": -1.4}, "agreement": "The slab's 3 methods with dispersion agree on the sign, and span 0.13 eV, or 17% of r²SCAN+rVV10's value. RPBE, without dispersion, has the same sign as r²SCAN+rVV10."}, {"quantity": "reaction energy before anything leaves", "definition": "The energy of the path's end less that of the reactants apart.", "eV": {"r²SCAN+rVV10": -1.1, "HSE06-D3(BJ)": -1.0, "rev-vdW-DF2": -1.05, "RPBE": -1.1}, "agreement": "The slab's 3 methods with dispersion agree on the sign, and span 0.10 eV, or 9% of r²SCAN+rVV10's value. RPBE, without dispersion, has the same sign as r²SCAN+rVV10.", "zero_point_term_to_add_eV": {"r²SCAN+rVV10": 0.1}}, {"quantity": "desorption energy of what leaves", "definition": "The energy of the products apart less that of the path's end. It includes the surface's relaxation afterwards, and no barrier to it was searched for.", "eV": {"r²SCAN+rVV10": 0.41, "HSE06-D3(BJ)": 0.4, "rev-vdW-DF2": 0.31, "RPBE": -0.25}, "agreement": "The slab's 3 methods with dispersion agree on the sign, and span 0.10 eV, or 24% of r²SCAN+rVV10's value. RPBE, without dispersion, has the opposite sign to r²SCAN+rVV10.", "zero_point_term_to_add_eV": {"r²SCAN+rVV10": -0.02}}], "rate_constants": {"about": "log₁₀ of rates in s⁻¹ over one saddle at one site, by harmonic transition-state theory. Each takes its method's energies, and r²SCAN+rVV10's quantum vibrations of the atoms that the zero-point terms cover, with those under 50 cm⁻¹ raised to that. The spread is that of the methods with dispersion. It isn't the whole error, since tunnelling, other paths, anharmonic motion and the other atoms' entropy are left out. None is given where a barrier is too low for the theory, or from a molecule that the method binds by under 3kT. They haven't been checked against measurements, and aren't rates of growth or etching.", "tables": [{"of": "From the gas over saddle 1. It's for a free site and an ideal gas at 1 Torr, and holds while adsorbed molecules mostly desorb again. None is given where they would mostly fill the site.", "rates": [{"celsius": 250, "log10_per_second": {"r²SCAN+rVV10": 4.7, "HSE06-D3(BJ)": 3.5, "rev-vdW-DF2": 4.3, "RPBE": 0.0}, "spread_in_decades": 1.2}, {"celsius": 600, "log10_per_second": {"r²SCAN+rVV10": 3.5, "HSE06-D3(BJ)": 2.7, "rev-vdW-DF2": 3.3, "RPBE": 0.7}, "spread_in_decades": 0.8}]}, {"of": "From the adsorbed complex over saddle 1. The molecule can desorb instead, so this doesn't rank gases by how readily they react.", "rates": [{"celsius": 25, "log10_per_second": {"r²SCAN+rVV10": 3.2, "HSE06-D3(BJ)": 2.4, "rev-vdW-DF2": 3.2, "RPBE": 1.5}, "spread_in_decades": 0.8}, {"celsius": 250, "log10_per_second": {"r²SCAN+rVV10": 6.9, "HSE06-D3(BJ)": 6.4, "rev-vdW-DF2": 6.8, "RPBE": 5.9}, "spread_in_decades": 0.5}, {"celsius": 600, "log10_per_second": {"r²SCAN+rVV10": 8.8, "HSE06-D3(BJ)": 8.5, "rev-vdW-DF2": 8.8, "RPBE": 8.2}, "spread_in_decades": 0.3}]}, {"of": "Backwards from intermediate 2 over saddle 1. The molecule can desorb instead, so this doesn't rank gases by how readily they react.", "rates": [{"celsius": 25, "log10_per_second": {"r²SCAN+rVV10": -1.2, "HSE06-D3(BJ)": -0.1, "rev-vdW-DF2": -1.0, "RPBE": null}, "spread_in_decades": 1.1}, {"celsius": 250, "log10_per_second": {"r²SCAN+rVV10": 5.1, "HSE06-D3(BJ)": 5.7, "rev-vdW-DF2": 5.2, "RPBE": null}, "spread_in_decades": 0.6}, {"celsius": 600, "log10_per_second": {"r²SCAN+rVV10": 8.4, "HSE06-D3(BJ)": 8.8, "rev-vdW-DF2": 8.5, "RPBE": null}, "spread_in_decades": 0.4}]}]}, "notes": ["The path was built on another form of the surface, to which the potential relaxed it. In DFT that lies 0.07 eV below the prepared one, whose place it takes as the reference.", "Where two minima follow each other on the path, the saddle between them wasn't located. They can differ in conformation or in bonding."], "states": {"about": "All of these are r²SCAN+rVV10's, unless a key names another method. An atom's number is its place in the cell, and a bonded neighbour is any atom within about 1.3 times the sum of the covalent radii, which at a saddle can be a mere contact. Energies count from the surface before the step, with any arriving gas far away. An imaginary wavenumber is from DFT's curvature along a direction that the optimiser's model gave, so its size is roughly a lower limit. Stiff vibrations are the harmonic ones above 1300 cm⁻¹, of the atoms around the reacting bonds alone. A slab's gap and edges are those of the whole thin slab at its k-points, surface states and underside included, so they aren't the material's own. Where a molecule has no bound empty level, its LUMO is a state of its box. The dipole is the whole cell's, and is positive where its positive end is on top. Bader's charges are from VASP's smooth valence density, in basins that critic2 found, and in tests lay up to 0.23 e from those of our DFT code (about 6% of Si's, and 10% of H's). ", "in_order": [{"state": "the surface before the step", "is": "a minimum", "lengths_Å": {"N56–H87": 2.89, "N68–H87": 1.0, "Si62–N56": 1.68}, "stiff_vibrations_per_cm": [1545, 3554, 3711], "bonded_neighbours_Å": {"N56": "Si62 1.68, Si60 1.71, Si51 1.74", "Si62": "F104 1.57, F103 1.58, F106 1.59, N56 1.68", "N68": "H87 1.00, H105 1.01, Si46 1.70", "H87": "N68 1.00"}, "bader_charges_e": {"N56": -2.32, "Si62": 3.23, "N68": -1.67, "H87": 0.46}, "gap_eV": {"r²SCAN+rVV10": 4.15, "HSE06-D3(BJ)": 4.88}, "band_edges_from_the_vacuum_eV": {"r²SCAN+rVV10": {"highest_filled": -5.09, "lowest_empty": -0.93}, "HSE06-D3(BJ)": {"highest_filled": -5.74, "lowest_empty": -0.86}}, "dipole_e_Å": 0.11}, {"state": "the arriving gas", "is": "a molecule of HF", "lengths_Å": {"F108–H109": 0.92}, "stiff_vibrations_per_cm": [4055], "bonded_neighbours_Å": {"F108": "H109 0.92", "H109": "F108 0.92"}, "bader_charges_e": {"F108": -0.77, "H109": 0.77}, "homo_lumo_gap_eV": {"r²SCAN+rVV10": 9.72, "HSE06-D3(BJ)": 10.73}}, {"state": "the adsorbed complex", "is": "a minimum off the path, the lowest that was found with the gas whole, which may lie at another site", "energy_eV": -0.84, "lengths_Å": {"F108–H109": 1.02, "H109–N94": 1.49, "F108–H89": 2.05}, "stiff_vibrations_per_cm": [1610, 2204, 3471, 3552], "bonded_neighbours_Å": {"H89": "N65 1.02", "N94": "H96 1.02, H95 1.02, Si63 1.78", "F108": "H109 1.02", "H109": "F108 1.02"}, "bader_charges_e": {"H89": 0.49, "N94": -1.59, "F108": -0.82, "H109": 0.7, "sum over the atoms from the gas": -0.12}, "gap_eV": {"r²SCAN+rVV10": 4.25, "HSE06-D3(BJ)": 5.06}, "dipole_e_Å": -0.13}, {"state": "the path's start", "is": "a minimum", "energy_eV": -0.32, "lengths_Å": {"Si62–F108": 2.86, "N68–H109": 1.35, "N56–H87": 2.66, "F108–H109": 1.08, "N68–H87": 1.01, "Si62–N56": 1.7}}, {"state": "saddle 1", "is": "a saddle", "energy_eV": -0.32, "lengths_Å": {"Si62–F108": 2.66, "N68–H109": 1.29, "N56–H87": 2.74, "F108–H109": 1.13, "N68–H87": 1.01, "Si62–N56": 1.71}, "angles_deg": {"H109–F108–Si62": 88, "N56–Si62–F108": 87, "F108–H109–N68": 172, "H87–N68–H109": 108, "N68–H87–N56": 110, "Si62–N56–H87": 79}, "stiff_vibrations_per_cm": [1440, 1497, 1576, 3425, 3574], "bonded_neighbours_Å": {"N56": "Si62 1.71, Si60 1.72, Si51 1.75", "Si62": "F104 1.57, F106 1.59, F103 1.60, N56 1.71", "N68": "H87 1.01, H105 1.02, H109 1.29, Si46 1.75", "H87": "N68 1.01", "F108": "H109 1.13", "H109": "F108 1.13, N68 1.29"}, "bader_charges_e": {"N56": -2.31, "Si62": 3.23, "N68": -1.61, "H87": 0.49, "F108": -0.79, "H109": 0.64}, "gap_eV": {"r²SCAN+rVV10": 4.14, "HSE06-D3(BJ)": 4.99}, "dipole_e_Å": -0.13}, {"state": "intermediate 1", "is": "a minimum", "energy_eV": -1.0, "lengths_Å": {"Si62–F108": 1.7, "N68–H109": 1.02, "N56–H87": 2.04, "F108–H109": 2.07, "N68–H87": 1.03, "Si62–N56": 1.8}, "stiff_vibrations_per_cm": [1425, 1577, 1625, 3185, 3350, 3405], "bonded_neighbours_Å": {"N56": "Si60 1.71, Si51 1.73, Si62 1.80", "Si62": "F104 1.61, F106 1.64, F103 1.67, F108 1.70, N56 1.80", "N68": "H105 1.02, H109 1.02, H87 1.03, Si46 1.82", "H87": "N68 1.03", "F108": "Si62 1.70", "H109": "N68 1.02"}, "bader_charges_e": {"N56": -2.29, "Si62": 3.27, "N68": -1.54, "H87": 0.53, "F108": -0.86, "H109": 0.52}, "gap_eV": {"r²SCAN+rVV10": 4.2, "HSE06-D3(BJ)": 5.05}, "dipole_e_Å": -0.22}, {"state": "saddle 2", "is": "a saddle", "energy_eV": -0.56, "lengths_Å": {"Si62–F108": 1.66, "N68–H109": 1.02, "N56–H87": 1.29, "F108–H109": 2.28, "N68–H87": 1.4, "Si62–N56": 1.89}, "angles_deg": {"H109–F108–Si62": 98, "N56–Si62–F108": 88, "F108–H109–N68": 118, "H87–N68–H109": 102, "N68–H87–N56": 161, "Si62–N56–H87": 92}, "imaginary_wavenumber_per_cm": 1186, "stiff_vibrations_per_cm": [1497, 1544, 1596, 3420, 3489], "bonded_neighbours_Å": {"N56": "H87 1.29, Si60 1.75, Si51 1.79, Si62 1.89", "Si62": "F104 1.61, F106 1.63, F103 1.66, F108 1.66, N56 1.89", "N68": "H105 1.02, H109 1.02, Si46 1.78", "H87": "N56 1.29", "F108": "Si62 1.66", "H109": "N68 1.02"}, "bader_charges_e": {"N56": -2.17, "Si62": 3.27, "N68": -1.57, "H87": 0.51, "F108": -0.86, "H109": 0.47}, "gap_eV": {"r²SCAN+rVV10": 4.2, "HSE06-D3(BJ)": 5.03}, "dipole_e_Å": -0.18}, {"state": "intermediate 2", "is": "a minimum", "energy_eV": -1.25, "lengths_Å": {"Si62–F108": 1.64, "N68–H109": 1.02, "N56–H87": 1.04, "F108–H109": 2.36, "N68–H87": 2.52, "Si62–N56": 2.05}, "stiff_vibrations_per_cm": [1589, 3146, 3387, 3451], "bonded_neighbours_Å": {"N56": "H87 1.04, Si60 1.74, Si51 1.77, Si62 2.05", "Si62": "F104 1.62, F106 1.64, F108 1.64, F103 1.67, N56 2.05, N68 2.20", "N68": "H109 1.02, H105 1.02, Si46 1.83, Si62 2.20", "H87": "N56 1.04", "F108": "Si62 1.64", "H109": "N68 1.02"}, "bader_charges_e": {"N56": -2.05, "Si62": 3.26, "N68": -1.64, "H87": 0.49, "F108": -0.86, "H109": 0.45}, "gap_eV": {"r²SCAN+rVV10": 4.27, "HSE06-D3(BJ)": 5.07}, "dipole_e_Å": -0.27, "other_bonds_since_the_reactants": "Si62–N68 formed"}, {"state": "saddle 3", "is": "a saddle", "energy_eV": -0.99, "lengths_Å": {"Si62–F108": 1.58, "N68–H109": 1.02, "N56–H87": 1.02, "F108–H109": 2.21, "N68–H87": 2.3, "Si62–N56": 2.49}, "angles_deg": {"H109–F108–Si62": 108, "N56–Si62–F108": 78, "F108–H109–N68": 122, "H87–N68–H109": 96, "N68–H87–N56": 136, "Si62–N56–H87": 99}, "stiff_vibrations_per_cm": [1587, 3377, 3410, 3482], "bonded_neighbours_Å": {"N56": "H87 1.02, Si60 1.71, Si51 1.73", "Si62": "F104 1.57, F108 1.58, F103 1.58, F106 1.59", "N68": "H109 1.02, H105 1.02, Si46 1.75", "H87": "N56 1.02", "F108": "Si62 1.58", "H109": "N68 1.02"}, "bader_charges_e": {"N56": -2.01, "Si62": 3.28, "N68": -1.61, "H87": 0.49, "F108": -0.85, "H109": 0.43}, "gap_eV": {"r²SCAN+rVV10": 4.02, "HSE06-D3(BJ)": 4.74}, "dipole_e_Å": 0.06}, {"state": "intermediate 3", "is": "a minimum", "energy_eV": -1.03, "lengths_Å": {"Si62–F108": 1.56, "N68–H109": 1.02, "N56–H87": 1.02, "F108–H109": 2.25, "N68–H87": 2.28, "Si62–N56": 3.07}}, {"state": "the path's end", "is": "a minimum", "energy_eV": -1.1, "lengths_Å": {"Si62–F108": 1.56, "N68–H109": 1.01, "N56–H87": 1.03, "F108–H109": 2.6, "N68–H87": 2.62, "Si62–N56": 3.36}, "stiff_vibrations_per_cm": [1586, 3258, 3511, 3605], "bonded_neighbours_Å": {"N56": "H87 1.03, Si60 1.69, Si51 1.70", "Si62": "F104 1.56, F108 1.56, F103 1.56, F106 1.57", "N68": "H105 1.01, H109 1.01, Si46 1.72", "H87": "N56 1.03", "F108": "Si62 1.56", "H109": "N68 1.01"}, "bader_charges_e": {"N56": -2.02, "Si62": 3.3, "N68": -1.65, "H87": 0.47, "F108": -0.83, "H109": 0.45}, "gap_eV": {"r²SCAN+rVV10": 3.71, "HSE06-D3(BJ)": 4.31}, "dipole_e_Å": 0.34}, {"state": "the surface after the step", "is": "a minimum", "lengths_Å": {"N68–H109": 1.01, "N56–H87": 1.03, "N68–H87": 2.63}, "stiff_vibrations_per_cm": [1593, 3230, 3463, 3588], "bonded_neighbours_Å": {"N56": "H87 1.03, Si60 1.69, Si51 1.70", "N68": "H105 1.01, H109 1.01, Si46 1.72", "H87": "N56 1.03", "H109": "N68 1.01"}, "bader_charges_e": {"N56": -2.03, "N68": -1.67, "H87": 0.48, "H109": 0.47}, "gap_eV": {"r²SCAN+rVV10": 3.9, "HSE06-D3(BJ)": 4.48}, "band_edges_from_the_vacuum_eV": {"r²SCAN+rVV10": {"highest_filled": -4.65, "lowest_empty": -0.75}, "HSE06-D3(BJ)": {"highest_filled": -5.31, "lowest_empty": -0.82}}, "dipole_e_Å": 0.39}, {"state": "the leaving gas", "is": "a molecule of SiF₄", "lengths_Å": {"Si62–F108": 1.56}, "bonded_neighbours_Å": {"Si62": "F106 1.56, F104 1.56, F103 1.56, F108 1.56", "F108": "Si62 1.56"}, "bader_charges_e": {"Si62": 3.3, "F108": -0.82}, "homo_lumo_gap_eV": {"r²SCAN+rVV10": 10.5, "HSE06-D3(BJ)": 11.51}}]}, "structures": {"about": "Positions in Å of the reacting groups and the atoms that hold them, with the vacuum along +z. The minima and saddles are r²SCAN+rVV10's. The slab is periodic in its plane, so two bonded atoms may be printed a cell apart.", "the path's start": "Si46 7.80 -0.54 11.46; Si51 3.57 2.43 11.68; N56 4.42 1.26 12.67; Si60 3.60 -0.22 12.37; Si62 4.70 1.80 14.26; N68 7.51 0.36 12.93; H87 7.08 1.25 12.74; F103 4.14 3.27 14.50; F104 4.06 0.95 15.41; H105 8.39 0.53 13.41; F106 6.23 2.06 14.58; F108 6.16 -0.61 14.70; H109 6.77 -0.25 13.88", "saddle 1": "Si46 7.80 -0.54 11.45; Si51 3.57 2.43 11.68; N56 4.43 1.26 12.66; Si60 3.60 -0.22 12.37; Si62 4.73 1.79 14.26; N68 7.53 0.37 12.93; H87 7.17 1.29 12.72; F103 4.18 3.27 14.47; F104 4.04 1.00 15.43; H105 8.41 0.49 13.42; F106 6.26 2.08 14.58; F108 6.04 -0.50 14.62; H109 6.75 -0.17 13.80", "saddle 2": "Si46 7.75 -0.45 11.46; Si51 3.62 2.43 11.68; N56 4.52 1.24 12.66; Si60 3.61 -0.23 12.38; Si62 4.73 1.66 14.49; N68 7.04 0.44 12.83; H87 5.76 0.93 12.54; F103 4.59 3.29 14.20; F104 3.52 1.73 15.54; H105 7.64 1.11 13.29; F106 6.26 1.92 14.99; F108 4.93 0.04 14.78; H109 6.84 -0.25 13.56", "saddle 3": "Si46 7.81 -0.49 11.49; Si51 3.58 2.43 11.67; N56 4.47 1.21 12.52; Si60 3.59 -0.25 12.34; Si62 5.09 1.71 14.87; N68 7.47 0.45 12.93; H87 5.41 1.09 12.13; F103 5.93 2.78 14.05; F104 3.59 2.14 15.07; H105 8.34 0.78 13.34; F106 5.72 1.99 16.31; F108 5.31 0.15 14.81; H109 7.11 -0.23 13.60", "the path's end": "Si46 7.81 -0.48 11.53; Si51 3.59 2.43 11.65; N56 4.53 1.17 12.31; Si60 3.60 -0.24 12.31; Si62 5.12 1.91 15.53; N68 7.47 0.38 12.98; H87 5.29 0.96 11.64; F103 5.85 2.85 14.52; F104 3.59 2.23 15.55; H105 7.49 -0.25 13.77; F106 5.70 2.21 16.95; F108 5.39 0.41 15.22; H109 6.65 0.97 13.02"}, "notes_on_the_results": {"doubts": ["The path's start lies 0.52 eV above the adsorbed complex. No path up to it was converged, so a higher saddle may lie there."]}, "run_times": ["r²SCAN+rVV10 relaxation in VASP, with the learned potential PET-MAD choosing the steps (103 atoms): 428 s on 16 vCPUs (AMD EPYC).", "r²SCAN+rVV10 single point in VASP, after a rough start in RPBE, 30 runs (103 to 109 atoms): 136 to 267 s each on 32 vCPUs (AMD EPYC, Intel Xeon).", "search for the lowest product with the learned potential PET-MAD and D3(BJ), 4 runs (105 to 109 atoms): 335 to 783 s each on 16 vCPUs (AMD EPYC).", "r²SCAN+rVV10 relaxation in VASP, with the learned potential PET-MAD choosing the steps, 22 runs (103 to 109 atoms): 150 to 924 s each on 32 vCPUs (AMD EPYC, Intel Xeon).", "r²SCAN+rVV10 relaxation of a molecule in VASP, with the learned potential PET-MAD choosing the steps, 3 runs (2 to 5 atoms): 112 to 136 s each on 8 vCPUs (AMD EPYC, Intel Xeon).", "r²SCAN+rVV10 single point of a molecule in VASP, after a rough start in RPBE, 3 runs (2 to 5 atoms): 82 to 151 s each on 8 vCPUs (AMD EPYC).", "relaxations with the learned potential PET-MAD and D3(BJ) (107 atoms): 754 s on 8 vCPUs (AMD EPYC).", "search for the step's paths with the learned potential PET-MAD and D3(BJ) (109 atoms): 3,975 s on 16 vCPUs (AMD EPYC).", "starts for a second search with the learned potential PET-MAD and D3(BJ) (109 atoms): 771 s on 8 vCPUs (AMD EPYC).", "searches for saddles and their ends with a learned potential, and not DFT (109 atoms): 143 s on one shared H100.", "single points on a second search's paths with the learned potential PET-MAD and D3(BJ) (109 atoms): 469 s on 4 vCPUs (AMD EPYC).", "r²SCAN+rVV10 search for saddles and their ends in VASP, with the learned potential PET-MAD choosing the steps (109 atoms): 9,693 s on 32 vCPUs (Intel Xeon).", "first guesses at the step's saddles with the learned potential PET-MAD and D3(BJ) (109 atoms): 454 s on 16 vCPUs (AMD EPYC).", "relaxations with a learned potential, and not DFT (104 atoms): 22 s on one shared H100.", "checks of the proposed structures with the learned potential PET-MAD and D3(BJ) (109 atoms): 81 s on 8 vCPUs (AMD EPYC).", "rev-vdW-DF2 single point in VASP, after a rough start in RPBE, 11 runs (104 to 109 atoms): 117 to 153 s each on 16 vCPUs (AMD EPYC, Intel Xeon).", "RPBE single point in VASP, after a rough start in RPBE, 11 runs (104 to 109 atoms): 94 to 140 s each on 16 vCPUs (AMD EPYC, Intel Xeon).", "HSE06-D3(BJ) single point in VASP, after a rough start in RPBE, 11 runs (104 to 109 atoms): 149 to 361 s each on 32 vCPUs (AMD EPYC, Intel Xeon).", "rev-vdW-DF2 single point of a molecule in VASP, after a rough start in RPBE, 2 runs (2 to 5 atoms): 32 to 34 s each on 8 vCPUs (AMD EPYC).", "RPBE single point of a molecule in VASP, after a rough start in RPBE, 2 runs (2 to 5 atoms): 15 to 20 s each on 8 vCPUs (AMD EPYC).", "HSE06-D3(BJ) single point of a molecule in VASP, after a rough start in RPBE, 2 runs (2 to 5 atoms): 27 to 30 s each on 8 vCPUs (AMD EPYC).", "r²SCAN+rVV10 force constants by finite differences in VASP, 10 runs (104 to 109 atoms): 2,631 to 4,758 s each on 32 vCPUs (AMD EPYC, Intel Xeon).", "r²SCAN+rVV10 force constants by finite differences in VASP, 2 runs (2 to 5 atoms): 263 to 644 s each on 8 vCPUs (AMD EPYC).", "search for adsorbed complexes with the learned potential PET-MAD and D3(BJ), 2 runs (109 atoms): 748 to 800 s each on 16 vCPUs (AMD EPYC)."]}